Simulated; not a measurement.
{"formula": "Ti2B3", "space_group": "Cmcm", "property": "phonon spectrum", "method": {"name": "harmonic phonons by finite displacements in r²SCAN", "program": "The DFT code for the forces and phonopy 4.13 for the interpolation, with our own scripts for the force constants and sums", "known_error": "In our tests on crystals that r²SCAN makes metals without moments, the entropy at 298 K was typically 2% from the measured one and at worst 13% too low (13 crystals), the highest optical frequency at Γ, without any longitudinal shift, typically 4% and at worst 14% (14), and the zone's boundary wasn't tested."}, "notes": ["The force constants are from frozen waves at 21 distinct wavevectors, on a superlattice that is at least 12 Å across.", "The electrons are smeared by 0.15 eV, which weakens any anomaly that comes from the Fermi surface.", "The sums over the modes are given whether or not the crystal survives to each temperature, and leave out anharmonicity, thermal expansion and the electrons' part.", "The k-points can move a metal's low modes far: in our tests a denser mesh raised one by half in one metal, and made a large imaginary one real in another.", "An instability that the Fermi surface causes between the calculated wavevectors could be missed, as could a weak one to a uniform strain.", "The Debye temperature is that of a Debye spectrum with the same mean frequency, and can lie far from the usual one, which rests on the sound waves.", "The dispersion's lines are in the reciprocal axes of the conventional cell, and run from Γ up to the wave that doubles the primitive cell.", "Wavevectors q are in the reciprocal axes of the conventional cell. After ≡ comes the shortest equivalent one."], "values": {"has_imaginary_modes": false, "highest_frequency_cm-1": 883, "optical_frequencies_at_gamma_cm-1": [218, 222, 235, 236, 291, 292, 313, 321, 357, 497, 504, 506, 508, 514, 517, 520, 526, 565, 566, 573, 636, 753, 826, 827, 846, 877, 880], "frequencies_at_zone_boundary_cm-1": {"q = (1, 0, 0) ≡ (0, 1, 0)": [116, 120, 129, 134, 172, 190, 289, 291, 292, 298, 330, 331, 490, 504, 507, 514, 516, 520, 522, 526, 561, 567, 571, 637, 750, 824, 829, 844, 877, 879], "q = (1/2, 1/2, 1/2)": [262, 262, 301, 301, 308, 308, 311, 311, 317, 317, 325, 325, 509, 509, 557, 557, 563, 563, 567, 567, 603, 603, 708, 708, 758, 758, 799, 799, 855, 855], "q = (1/2, 1/2, 0)": [277, 283, 290, 291, 293, 298, 303, 306, 309, 317, 331, 341, 433, 450, 477, 513, 516, 528, 551, 557, 607, 621, 629, 633, 737, 829, 834, 834, 876, 883], "q = (1, 0, 1/2) ≡ (0, 1, 1/2)": [282, 282, 298, 298, 298, 298, 316, 316, 327, 327, 346, 346, 512, 512, 533, 533, 544, 544, 564, 564, 568, 568, 716, 716, 769, 769, 808, 808, 853, 853], "q = (0, 0, 1/2)": [284, 284, 297, 297, 300, 300, 317, 317, 325, 325, 351, 351, 514, 514, 531, 531, 545, 545, 563, 563, 565, 565, 718, 718, 769, 769, 809, 809, 853, 853]}, "dispersion_cm-1": {"(ζ, 0, 0)": {"ζ = 0": [0, 0, 0, 218, 222, 235, 236, 291, 292, 313, 321, 357, 497, 504, 506, 508, 514, 517, 520, 526, 565, 566, 573, 636, 753, 826, 827, 846, 877, 880], "ζ = 1/2": [276, 283, 291, 291, 294, 297, 304, 305, 309, 317, 331, 341, 433, 450, 477, 513, 516, 528, 551, 557, 607, 622, 628, 634, 737, 829, 834, 834, 876, 883], "ζ = 1": [116, 120, 129, 134, 172, 190, 289, 291, 292, 298, 330, 331, 490, 504, 507, 514, 516, 520, 522, 526, 561, 567, 571, 637, 750, 824, 829, 844, 877, 879]}, "(0, ζ, 0)": {"ζ = 0": [0, 0, 0, 218, 222, 235, 236, 291, 292, 313, 321, 357, 497, 504, 506, 508, 514, 517, 520, 526, 565, 566, 573, 636, 753, 826, 827, 846, 877, 880], "ζ = 1/2": [62, 65, 95, 178, 182, 249, 264, 266, 308, 312, 314, 349, 492, 504, 506, 514, 514, 517, 521, 526, 563, 568, 571, 637, 751, 825, 828, 845, 877, 879], "ζ = 1": [116, 120, 129, 134, 172, 190, 289, 291, 292, 298, 330, 331, 490, 504, 507, 514, 516, 520, 522, 526, 561, 567, 571, 637, 750, 824, 829, 844, 877, 879]}, "(0, 0, ζ)": {"ζ = 0": [0, 0, 0, 218, 222, 235, 236, 291, 292, 313, 321, 357, 497, 504, 506, 508, 514, 517, 520, 526, 565, 566, 573, 636, 753, 826, 827, 846, 877, 880], "ζ = 1/4": [189, 192, 241, 268, 268, 269, 276, 317, 317, 324, 329, 344, 497, 505, 523, 528, 540, 547, 555, 559, 565, 580, 616, 641, 711, 788, 825, 857, 860, 880], "ζ = 1/2": [284, 284, 297, 297, 300, 300, 317, 317, 325, 325, 351, 351, 514, 514, 531, 531, 545, 545, 563, 563, 565, 565, 718, 718, 769, 769, 809, 809, 853, 853]}}, "density_of_states": {"bin_width_cm-1": 50, "percent_of_modes": [0, 0, 1, 1, 4, 13, 21, 0, 0, 5, 14, 13, 6, 1, 4, 3, 7, 7]}, "mean_frequency_cm-1": 504, "mean_frequency_by_element_cm-1": {"Ti": 304, "B": 637}, "debye_temperature_of_the_mean_frequency_K": 966, "widest_gap_cm-1": 76, "branch_groups": [{"branches": 12, "range_cm-1": [0, 357], "kinetic_energy_percent": {"Ti": 95}}, {"branches": 18, "range_cm-1": [433, 883], "kinetic_energy_percent": {"B": 97}}], "zero_point_energy_meV_per_atom": 93.6, "vibrational_free_energy_meV_per_atom": {"50 K": 94, "100 K": 93, "200 K": 90, "298 K": 82, "600 K": 26, "1000 K": -100}, "vibrational_entropy_J_per_K_mol_atoms": {"50 K": 0.1, "100 K": 1.0, "200 K": 5.6, "298 K": 10.8, "600 K": 24.2, "1000 K": 35.9}, "isochoric_heat_capacity_J_per_K_mol_atoms": {"50 K": 0.3, "100 K": 3.1, "200 K": 10.5, "298 K": 15.7, "600 K": 21.8, "1000 K": 23.7}, "isochoric_specific_heat_at_298_K_J_per_g_K": 0.611, "mean_on_site_force_constant_N_per_m": {"Ti": 275, "B": 273}, "rms_displacement_along_one_axis_at_298_K_Å": {"Ti": 0.047, "B": 0.058}, "rms_displacement_along_one_axis_at_0_K_Å": {"Ti": 0.035, "B": 0.052}, "rms_displacement_by_axis_at_298_K_Å": {"Ti": {"a": 0.048, "b": 0.047, "c": 0.048}, "B": {"a": 0.062, "b": 0.057, "c": 0.054}}}, "structure": {"cell": {"a": 3.24, "b": 18.99, "c": 3.031}, "sites": [["Ti", "4c", 0, 0.0689, 0.25], ["Ti", "4c", 0, 0.796, 0.25], ["B", "4c", 0, 0.3845, 0.25], ["B", "4c", 0, 0.4769, 0.25], ["B", "4c", 0, 0.6638, 0.25]], "relaxed_in": "r²SCAN", "starting_structure": "a calculated one, made by putting other elements into a structure from the Materials Project or the Crystallography Open Database and relaxing it with the learned potential PET-OMat"}, "ground_state": {"method": "r²SCAN", "program": "dft", "energy_above_hull_meV_per_atom": 1, "magnetic_order": "none"}, "notes_on_the_results": {"notes": ["The zone's boundary is listed only where a wave doubles the cell. The softest mode there has 72% of its kinetic energy on Ti and 28% on B, and moves the atoms mostly along a."]}, "run_times": {"this_property": ["r²SCAN single point, 168 runs: from 8 s (10 atoms, 1,280 k-points) to 5.9 min (40 atoms, 320 k-points) on 16 vCPUs, summing to 5.8 h.", "phonopy, phonon spectrum and thermal properties from given force constants (10 atoms): 2 s on 4 vCPUs (AMD EPYC).", "phonopy, phonon density of states from given force constants (10 atoms): 2 s on 4 vCPUs (AMD EPYC).", "phonopy, phonon dispersion from given force constants (10 atoms): 2 s on 4 vCPUs (AMD EPYC).", "Together these used 92 vCPU-hours."]}}